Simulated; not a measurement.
{"formula": "NaTlOsCl6", "space_group": "C2", "property": "magnetic ground state among collinear orders", "method": {"name": "r²SCAN+rVV10", "program": "dft", "known_error": "On insulators without a U in our tests, it told rightly whether a magnet has a net moment or is an antiferromagnet in 124 of 135, missed measured ordered moments by 0.4 μB on average, and gave an order to 9 of 22 that really have none. Its competing phases and elements may have used any of our builds. Put on one zero, their energies agreed within 0.13 meV per atom in nine of ten, but about one magnetic run in fifty ended in another state."}, "notes": ["The moments are spins alone, and a site's is that within a sphere whose radius is about 0.4 of its atom's shortest bond. That holds only a third to three quarters of a 4d or 5d ion's spin.", "A label such as Cl1 counts that element's sites, in the structure's order.", "The values with spin–orbit coupling rest on a further run, with no atom moved and the spins started along c. All the others leave it out.", "Without a U, the gap in r²SCAN+rVV10 of a compound with moments on an open d shell can be several times too narrow.", "The magnetic orders were compared without spin–orbit coupling, which is strong on Os, and can change which is lowest."], "caution": "Some of these results are doubtful; see the notes after them.", "structure": {"cell": {"a": 6.997, "b": 11.164, "c": 6.452, "beta": 91.85}, "sites": [["Na", "2a", 0, 0, 0], ["Tl", "2b", 0, 0.3127, 0.5], ["Os", "2a", 0, 0.6489, 0], ["Cl", "4c", 0.1437, 0.7995, 0.2018], ["Cl", "4c", 0.1597, 0.5054, 0.2039], ["Cl", "4c", 0.2453, 0.1417, 0.2292]], "relaxed_in": "r²SCAN+rVV10", "starting_structure": "a calculated one from the Alexandria database"}, "values": {"magnetic_order": "antiferromagnetic", "kind_of_order_is_decided_in_this_method": true, "net_moment_μB_per_formula_unit": 0.0, "site_moments_μB": {"Os": [1.17, -1.17], "Cl1": [0.05, -0.05], "Cl2": [0.05, -0.05], "Cl3": [0.03, -0.03]}, "with_spin_orbit": {"sizes_of_spin_moments_μB": {"Os": 1.08}}, "without_it_on_the_same_k_points": {"sizes_of_spin_moments_μB": {"Os": 1.17}}, "list_of_orders_from_another_structure_or_filling": [{"order": "spins opposed in half of the Os–Os pairs at 6.44 Å and 2/3 at 6.74 Å", "energy_meV_per_magnetic_atom": -19.4}, {"order": "the ground state's order (spins opposed in all of the Os–Os pairs at 6.44 Å and 2/3 at 6.74 Å)", "energy_meV_per_magnetic_atom": -18.0}, {"order": "spins opposed in all of the Os–Os pairs at 6.44 Å and 1/3 at 6.74 Å", "energy_meV_per_magnetic_atom": -13.5}, {"order": "spins opposed in none of the Os–Os pairs at 6.44 Å and 2/3 at 6.74 Å", "energy_meV_per_magnetic_atom": -12.9}, {"order": "parallel spins", "energy_meV_per_magnetic_atom": 0}]}, "ground_state": {"method": "r²SCAN+rVV10", "program": "dft", "energy_above_hull_meV_per_atom": 74}, "notes_on_the_results": {"notes": ["By their coarse meshes of k-points, the list's energies can be several meV off.", "The runs in the list of orders had another structure, spin state or filling of the orbitals than the ground state, so their energies don't measure the coupling of its spins.", "The crystal's relaxation began in space group P312 with 9 atoms in the primitive cell, and didn't keep that symmetry.", "Spins are opposed in all of the Os–Os pairs at 6.45 Å and in all at 6.59 Å. With its spins parallel, the net moment is 2.00 μB per formula unit, which counts the spin outside the spheres too.", "This is the lowest state found from seven collinear starts. The list's distances and energies, per Os, are from rougher runs with fewer k-points, on the structure to which parallel spins first relaxed. With the two compared states relaxed and with the full k-points, this state lies 7.2 meV per Os below parallel spins. The order that is lowest in the list has no final run to set against this one, so the pattern of the opposed spins is in doubt. The list leaves out further states, from −8.6 up.", "Parallel spins gain 25 meV per Os by a distortion that changes the crystal's symmetry, to which an opposed order led, and the comparison allows for that."]}}